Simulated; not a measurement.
{"material": "amorphous Sc₀.₇In₀.₃O₁.₅ on GaN", "family": "amorphous insulators on GaN and silicon carbide", "design": {"channel": "GaN", "host": "Sc", "guest": "In", "share": 0.3, "nitrogen": 0}, "what": "one periodic stack of amorphous Sc₀.₇In₀.₃O₁.₅ and GaN(0001), with two interfaces", "formula": "Ga120In14Sc32H18N120O78", "method": "Quenched from the melt with the learned potential PET-MAD, and partly relaxed in r²SCAN with the channel's inner planes held. The barriers use this stack's line-up, HSE06 edges for the channel, and dielectric-dependent PBE0 edges for the vibrating glass. The channel is two mirrored halves, whose backs are capped with hydrogen and face each other across a gap.", "check_against_measurements": {"summary": "Barriers for holes were compared with 18 photoemission values from three groups, mostly of simple oxides on GaN. A change of insulator within one group's values was 0.63 eV off, against 1.03 eV for predicting no change, but among the metal oxides alone it was hardly better than predicting no change. Barriers for electrons failed the same check (1.6 eV off, no better than no change), and oxynitrides, the interface's own dipole and the other properties are unchecked.", "properties": {"barrier for holes": {"bar": "missed, with an error in a change of 0.63 eV, where 0.5 was allowed and predicting no change gives 1.03", "least_change_taken_as_resolved": "0.65 eV"}}, "failed": {"barrier for electrons": "an error in a change of 1.63 eV, against a bar of 0.50 and 1.60 for predicting no change"}}, "known_limit": "Against 12 measured cases on GaN and SiC, ten of this method's conduction edges were within about 0.8 eV, as often high as low. MgO's was about 3 eV too low, and that of an oxide of Al and Ti 1.5 eV too high. So a change in the barrier for electrons between insulators was no better than predicting none.", "caveats": ["By our own rule, a cell is partly crystallised if its cations' strongest Bragg peak is over half a perfect crystal's. Glassy ones have 0.15 to 0.4 of it, and some lie between.", "The hybrid's gaps of these glasses can miss those of real films by about 2 eV either way. Silica's is 9.9 eV against a measured 8.9 (Afanas'ev and Stesmans, 2000), and MgO's barriers on GaN are 2.3 eV for holes and 0.1 for electrons, against a measured 1.2 and 2.8 (Supardan and colleagues, 2019)."], "quench_ps": 13.8, "partly_crystallised": false, "strongest_bragg_peak_of_the_cations": 0.306, "barriers_ev": {"electrons": 0.296, "holes": 1.131}, "r2scan_gap_at_one_k_point_ev": 2.428, "largest_force_left_ev_angstrom": 0.271, "structure_from_learned_potential": {"lattice_angstrom": [[9.567, 5.524, 0.0], [-9.567, 5.524, 0.0], [0.0, 0.0, 46.961]], "sites_fractional": [["Ga", 0.0001, 0.4992, 0.5972], ["Ga", 0.1686, 0.8325, 0.5973], ["Ga", 1.0, 0.9994, 0.5961], ["Ga", 0.1673, 0.3322, 0.5972], ["Ga", 0.3328, 0.6646, 0.5983], ["Ga", 0.3344, 0.1643, 0.5975], ["Ga", 0.5001, 0.497, 0.5974], ["Ga", 0.666, 0.8311, 0.5974], ["Ga", 0.4997, 0.9985, 0.5986], ["Ga", 0.6672, 0.3314, 0.5975], ["Ga", 0.833, 0.6641, 0.5955], ["Ga", 0.8326, 0.1645, 0.5975], ["N", 0.1674, 0.6653, 0.584], ["N", 0.3338, 0.9985, 0.5839], ["N", 0.1682, 0.1656, 0.5835], ["N", 0.3337, 0.4991, 0.584], ["N", 0.4988, 0.8317, 0.5843], ["N", 0.5004, 0.3312, 0.584], ["N", 0.6657, 0.6646, 0.5834], ["N", 0.8322, 0.9982, 0.5836], ["N", 0.6664, 0.1646, 0.5839], ["N", 0.8334, 0.4964, 0.5831], ["N", 0.0021, 0.833, 0.5835], ["N", 0.9995, 0.3318, 0.584], ["Ga", 0.167, 0.6665, 0.5423], ["Ga", 0.3337, 0.9999, 0.5424], ["Ga", 0.1672, 0.1668, 0.5421], ["Ga", 0.3334, 0.5002, 0.5424], ["Ga", 0.4996, 0.8333, 0.5427], ["Ga", 0.5002, 0.3331, 0.5424], ["Ga", 0.6663, 0.6664, 0.5421], ["Ga", 0.8329, 0.9998, 0.5421], ["Ga", 0.6665, 0.1663, 0.5425], ["Ga", 0.8333, 0.499, 0.5419], ["Ga", 0.0007, 0.8335, 0.542], ["Ga", 0.9998, 0.333, 0.5424], ["N", 0.0, 0.5, 0.5285], ["N", 0.1667, 0.8333, 0.5285], ["N", 0.0, 0.0, 0.5285], ["N", 0.1667, 0.3333, 0.5285], ["N", 0.3333, 0.6667, 0.5285], ["N", 0.3333, 0.1667, 0.5285], ["N", 0.5, 0.5, 0.5285], ["N", 0.6667, 0.8333, 0.5285], ["N", 0.5, 0.0, 0.5285], ["N", 0.6667, 0.3333, 0.5285], ["N", 0.8333, 0.6667, 0.5285], ["N", 0.8333, 0.1667, 0.5285], ["Ga", 0.0, 0.5, 0.4869], ["Ga", 0.1667, 0.8333, 0.4869], ["Ga", 0.0, 0.0, 0.4869], ["Ga", 0.1667, 0.3333, 0.4869], ["Ga", 0.3333, 0.6667, 0.4869], ["Ga", 0.3333, 0.1667, 0.4869], ["Ga", 0.5, 0.5, 0.4869], ["Ga", 0.6667, 0.8333, 0.4869], ["Ga", 0.5, 0.0, 0.4869], ["Ga", 0.6667, 0.3333, 0.4869], ["Ga", 0.8333, 0.6667, 0.4869], ["Ga", 0.8333, 0.1667, 0.4869], ["N", 0.1667, 0.6667, 0.4732], ["N", 0.3333, 1.0, 0.4732], ["N", 0.1667, 0.1667, 0.4732], ["N", 0.3333, 0.5, 0.4732], ["N", 0.5, 0.8333, 0.4732], ["N", 0.5, 0.3333, 0.4732], ["N", 0.6667, 0.6667, 0.4732], ["N", 0.8333, 1.0, 0.4732], ["N", 0.6667, 0.1667, 0.4732], ["N", 0.8333, 0.5, 0.4732], ["N", 0.0, 0.8333, 0.4732], ["N", 1.0, 0.3333, 0.4732], ["Ga", 0.1667, 0.6667, 0.4316], ["Ga", 0.3333, 1.0, 0.4316], ["Ga", 0.1667, 0.1667, 0.4316], ["Ga", 0.3333, 0.5, 0.4316], ["Ga", 0.5, 0.8333, 0.4316], ["Ga", 0.5, 0.3333, 0.4316], ["Ga", 0.6667, 0.6667, 0.4316], ["Ga", 0.8333, 1.0, 0.4316], ["Ga", 0.6667, 0.1667, 0.4316], ["Ga", 0.8333, 0.5, 0.4316], ["Ga", 0.0, 0.8333, 0.4316], ["Ga", 1.0, 0.3333, 0.4316], ["N", 0.0, 0.5, 0.4179], ["N", 0.1667, 0.8333, 0.4179], ["N", 0.0, 0.0, 0.4179], ["N", 0.1667, 0.3333, 0.4179], ["N", 0.3333, 0.6667, 0.4179], ["N", 0.3333, 0.1667, 0.4179], ["N", 0.5, 0.5, 0.4179], ["N", 0.6667, 0.8333, 0.4179], ["N", 0.5, 0.0, 0.4179], ["N", 0.6667, 0.3333, 0.4179], ["N", 0.8333, 0.6667, 0.4179], ["N", 0.8333, 0.1667, 0.4179], ["Ga", 0.0, 0.5, 0.3762], ["Ga", 0.1667, 0.8333, 0.3762], ["Ga", 0.0, 0.0, 0.3762], ["Ga", 0.1667, 0.3333, 0.3762], ["Ga", 0.3333, 0.6667, 0.3762], ["Ga", 0.3333, 0.1667, 0.3762], ["Ga", 0.5, 0.5, 0.3762], ["Ga", 0.6667, 0.8333, 0.3762], ["Ga", 0.5, 0.0, 0.3762], ["Ga", 0.6667, 0.3333, 0.3762], ["Ga", 0.8333, 0.6667, 0.3762], ["Ga", 0.8333, 0.1667, 0.3762], ["N", 0.1667, 0.6667, 0.3626], ["N", 0.3333, 1.0, 0.3626], ["N", 0.1667, 0.1667, 0.3626], ["N", 0.3333, 0.5, 0.3626], ["N", 0.5, 0.8333, 0.3626], ["N", 0.5, 0.3333, 0.3626], ["N", 0.6667, 0.6667, 0.3626], ["N", 0.8333, 1.0, 0.3626], ["N", 0.6667, 0.1667, 0.3626], ["N", 0.8333, 0.5, 0.3626], ["N", 0.0, 0.8333, 0.3626], ["N", 1.0, 0.3333, 0.3626], ["H", 0.3333, 1.0, 0.3409], ["H", 0.1667, 0.1667, 0.3409], ["H", 0.3333, 0.5, 0.3409], ["H", 0.5, 0.8333, 0.3409], ["H", 0.6667, 0.6667, 0.3409], ["H", 0.6667, 0.1667, 0.3409], ["H", 0.8333, 0.5, 0.3409], ["H", 0.0, 0.8333, 0.3409], ["H", 1.0, 0.3333, 0.3409], ["Ga", 0.0013, 0.5001, 0.0005], ["Ga", 0.1641, 0.833, 0.0001], ["Ga", 0.0008, 0.9993, 0.9982], ["Ga", 0.1686, 0.3346, 0.9998], ["Ga", 0.3328, 0.6655, 0.9999], ["Ga", 0.3348, 0.1686, 0.9987], ["Ga", 0.5038, 0.5007, 0.0003], ["Ga", 0.6691, 0.834, 0.9989], ["Ga", 0.4982, 0.998, 0.0011], ["Ga", 0.666, 0.3338, 0.0008], ["Ga", 0.8347, 0.6693, 0.9997], ["Ga", 0.8328, 0.1643, 0.0018], ["N", 0.1675, 0.6674, 0.0137], ["N", 0.3318, 0.0005, 0.0134], ["N", 0.1661, 0.1664, 0.0127], ["N", 0.3353, 0.5005, 0.0132], ["N", 0.5011, 0.8316, 0.0133], ["N", 0.5002, 0.3337, 0.0141], ["N", 0.6682, 0.6679, 0.0138], ["N", 0.8354, 0.999, 0.0137], ["N", 0.6656, 0.1658, 0.0139], ["N", 0.8338, 0.5013, 0.0136], ["N", 1.0, 0.8348, 0.0136], ["N", 0.0009, 0.3324, 0.0139], ["Ga", 0.1669, 0.667, 0.0552], ["Ga", 0.3329, 0.0004, 0.0551], ["Ga", 0.1664, 0.1663, 0.0546], ["Ga", 0.3337, 0.5, 0.0551], ["Ga", 0.5006, 0.8329, 0.055], ["Ga", 0.4997, 0.3332, 0.0553], ["Ga", 0.6671, 0.667, 0.0551], ["Ga", 0.8339, 0.9993, 0.0551], ["Ga", 0.6665, 0.1667, 0.0555], ["Ga", 0.8335, 0.5005, 0.0551], ["Ga", 0.9999, 0.8338, 0.0551], ["Ga", 0.0005, 0.3334, 0.0554], ["N", 0.0, 0.5, 0.0689], ["N", 0.1667, 0.8333, 0.0689], ["N", 0.0, 0.0, 0.0689], ["N", 0.1667, 0.3333, 0.0689], ["N", 0.3333, 0.6667, 0.0689], ["N", 0.3333, 0.1667, 0.0689], ["N", 0.5, 0.5, 0.0689], ["N", 0.6667, 0.8333, 0.0689], ["N", 0.5, 0.0, 0.0689], ["N", 0.6667, 0.3333, 0.0689], ["N", 0.8333, 0.6667, 0.0689], ["N", 0.8333, 0.1667, 0.0689], ["Ga", 0.0, 0.5, 0.1106], ["Ga", 0.1667, 0.8333, 0.1106], ["Ga", 0.0, 0.0, 0.1106], ["Ga", 0.1667, 0.3333, 0.1106], ["Ga", 0.3333, 0.6667, 0.1106], ["Ga", 0.3333, 0.1667, 0.1106], ["Ga", 0.5, 0.5, 0.1106], ["Ga", 0.6667, 0.8333, 0.1106], ["Ga", 0.5, 0.0, 0.1106], ["Ga", 0.6667, 0.3333, 0.1106], ["Ga", 0.8333, 0.6667, 0.1106], ["Ga", 0.8333, 0.1667, 0.1106], ["N", 0.1667, 0.6667, 0.1242], ["N", 0.3333, 1.0, 0.1242], ["N", 0.1667, 0.1667, 0.1242], ["N", 0.3333, 0.5, 0.1242], ["N", 0.5, 0.8333, 0.1242], ["N", 0.5, 0.3333, 0.1242], ["N", 0.6667, 0.6667, 0.1242], ["N", 0.8333, 1.0, 0.1242], ["N", 0.6667, 0.1667, 0.1242], ["N", 0.8333, 0.5, 0.1242], ["N", 0.0, 0.8333, 0.1242], ["N", 1.0, 0.3333, 0.1242], ["Ga", 0.1667, 0.6667, 0.1659], ["Ga", 0.3333, 1.0, 0.1659], ["Ga", 0.1667, 0.1667, 0.1659], ["Ga", 0.3333, 0.5, 0.1659], ["Ga", 0.5, 0.8333, 0.1659], ["Ga", 0.5, 0.3333, 0.1659], ["Ga", 0.6667, 0.6667, 0.1659], ["Ga", 0.8333, 1.0, 0.1659], ["Ga", 0.6667, 0.1667, 0.1659], ["Ga", 0.8333, 0.5, 0.1659], ["Ga", 0.0, 0.8333, 0.1659], ["Ga", 1.0, 0.3333, 0.1659], ["N", 0.0, 0.5, 0.1795], ["N", 0.1667, 0.8333, 0.1795], ["N", 0.0, 0.0, 0.1795], ["N", 0.1667, 0.3333, 0.1795], ["N", 0.3333, 0.6667, 0.1795], ["N", 0.3333, 0.1667, 0.1795], ["N", 0.5, 0.5, 0.1795], ["N", 0.6667, 0.8333, 0.1795], ["N", 0.5, 0.0, 0.1795], ["N", 0.6667, 0.3333, 0.1795], ["N", 0.8333, 0.6667, 0.1795], ["N", 0.8333, 0.1667, 0.1795], ["Ga", 0.0, 0.5, 0.2212], ["Ga", 0.1667, 0.8333, 0.2212], ["Ga", 0.0, 0.0, 0.2212], ["Ga", 0.1667, 0.3333, 0.2212], ["Ga", 0.3333, 0.6667, 0.2212], ["Ga", 0.3333, 0.1667, 0.2212], ["Ga", 0.5, 0.5, 0.2212], ["Ga", 0.6667, 0.8333, 0.2212], ["Ga", 0.5, 0.0, 0.2212], ["Ga", 0.6667, 0.3333, 0.2212], ["Ga", 0.8333, 0.6667, 0.2212], ["Ga", 0.8333, 0.1667, 0.2212], ["N", 0.1667, 0.6667, 0.2349], ["N", 0.3333, 1.0, 0.2349], ["N", 0.1667, 0.1667, 0.2349], ["N", 0.3333, 0.5, 0.2349], ["N", 0.5, 0.8333, 0.2349], ["N", 0.5, 0.3333, 0.2349], ["N", 0.6667, 0.6667, 0.2349], ["N", 0.8333, 1.0, 0.2349], ["N", 0.6667, 0.1667, 0.2349], ["N", 0.8333, 0.5, 0.2349], ["N", 0.0, 0.8333, 0.2349], ["N", 1.0, 0.3333, 0.2349], ["H", 0.3333, 1.0, 0.2566], ["H", 0.1667, 0.1667, 0.2566], ["H", 0.3333, 0.5, 0.2566], ["H", 0.5, 0.8333, 0.2566], ["H", 0.6667, 0.6667, 0.2566], ["H", 0.6667, 0.1667, 0.2566], ["H", 0.8333, 0.5, 0.2566], ["H", 0.0, 0.8333, 0.2566], ["H", 1.0, 0.3333, 0.2566], ["O", 0.3147, 0.5353, 0.747], ["Sc", 0.499, 0.6575, 0.6562], ["Sc", 0.4537, 0.1385, 0.8221], ["O", 0.0844, 0.6399, 0.7422], ["O", 0.6834, 0.5093, 0.9151], ["Sc", 0.6146, 0.5544, 0.8191], ["In", 0.9384, 0.6387, 0.7726], ["O", 0.6905, 0.7292, 0.7934], ["O", 0.1875, 0.9982, 0.9102], ["O", 0.8422, 0.6741, 0.9601], ["In", 0.5363, 0.8475, 0.8909], ["Sc", 0.7396, 0.2167, 0.8797], ["Sc", 0.0722, 0.839, 0.7198], ["O", 0.5661, 0.3508, 0.8242], ["O", 0.9431, 0.2548, 0.7344], ["Sc", 0.3886, 0.4316, 0.721], ["In", 0.9877, 0.8237, 0.6578], ["O", 0.5025, 0.0143, 0.6374], ["In", 0.1782, 0.1657, 0.9325], ["O", 0.1518, 0.9798, 0.6847], ["Sc", 0.6748, 0.6757, 0.9352], ["O", 0.8396, 0.341, 0.6825], ["O", 0.2353, 0.2625, 0.7461], ["O", 0.6796, 0.5022, 0.6858], ["O", 0.8187, 0.0442, 0.7897], ["O", 0.0076, 0.5022, 0.6372], ["O", 0.9957, 0.9972, 0.6358], ["O", 0.156, 0.3135, 0.636], ["O", 0.998, 0.6679, 0.6853], ["O", 0.4104, 0.1587, 0.7772], ["Sc", 0.8355, 0.9995, 0.934], ["O", 0.949, 0.9994, 0.8427], ["O", 0.6721, 0.335, 0.6372], ["O", 0.5232, 0.1833, 0.911], ["O", 0.9564, 0.7763, 0.8589], ["O", 0.803, 0.4135, 0.8651], ["O", 0.5177, 0.5122, 0.9606], ["Sc", 0.077, 0.9288, 0.8337], ["O", 0.9682, 0.6546, 0.912], ["In", 0.6469, 0.0195, 0.8244], ["In", 0.599, 0.3075, 0.757], ["O", 0.5027, 0.6211, 0.6979], ["O", 0.1501, 0.1693, 0.802], ["O", 0.3633, 0.8652, 0.9008], ["In", 0.0057, 0.3301, 0.6601], ["O", 0.4902, 0.9888, 0.9615], ["Sc", 0.9709, 0.1599, 0.8201], ["O", 0.3019, 0.8049, 0.6915], ["O", 0.2809, 0.0412, 0.8464], ["O", 0.4386, 0.8136, 0.7482], ["Sc", 0.1737, 0.6624, 0.6619], ["Sc", 0.4204, 0.9796, 0.7648], ["O", 0.8325, 0.1909, 0.8446], ["In", 0.2268, 0.377, 0.7834], ["Sc", 0.0567, 0.1741, 0.7225], ["Sc", 0.7082, 0.6635, 0.7114], ["O", 0.0274, 0.8689, 0.7911], ["O", 0.3249, 0.666, 0.9599], ["In", 0.6219, 0.9489, 0.7243], ["O", 0.6868, 0.8155, 0.7403], ["In", 0.339, 0.9894, 0.6659], ["O", 0.0016, 0.1532, 0.6816], ["O", 0.6909, 0.037, 0.9096], ["Sc", 0.8517, 0.874, 0.7706], ["Sc", 0.8177, 0.9768, 0.6617], ["O", 0.683, 0.6299, 0.8571], ["In", 0.9512, 0.4441, 0.7192], ["Sc", 0.825, 0.591, 0.8794], ["Sc", 0.2665, 0.6698, 0.7244], ["Sc", 0.0218, 0.8352, 0.9314], ["Sc", 0.6467, 0.1535, 0.94], ["O", 0.0008, 0.1732, 0.9168], ["O", 0.0181, 0.0001, 0.7414], ["O", 0.1701, 0.3492, 0.9598], ["Sc", 0.9815, 0.3152, 0.9402], ["O", 0.5095, 0.6757, 0.9129], ["O", 0.497, 0.4965, 0.6368], ["O", 0.6846, 0.2144, 0.7984], ["O", 0.3445, 0.349, 0.9142], ["Sc", 0.804, 0.8366, 0.8647], ["O", 0.3317, 0.6586, 0.6383], ["In", 0.5111, 0.6766, 0.7688], ["O", 0.8191, 0.4132, 0.7547], ["O", 0.4193, 0.519, 0.8006], ["Sc", 0.8433, 0.5031, 0.9394], ["O", 0.8757, 0.7243, 0.7405], ["O", 0.0211, 0.3338, 0.7935], ["O", 0.1611, 0.8291, 0.9605], ["O", 0.6379, 0.8697, 0.8532], ["O", 0.4514, 0.9557, 0.8049], ["O", 0.3454, 0.1958, 0.9604], ["O", 0.1389, 0.5074, 0.6931], ["O", 0.6158, 0.1118, 0.7461], ["Sc", 0.7611, 0.3774, 0.8245], ["O", 0.8272, 0.1569, 0.6372], ["Sc", 0.6611, 0.1606, 0.6626], ["O", 0.6818, 0.0095, 0.6846], ["Sc", 0.3609, 0.0386, 0.8862], ["O", 0.9899, 0.4819, 0.9617], ["O", 0.6615, 0.8229, 0.6368], ["O", 0.2331, 0.933, 0.7465], ["O", 0.8126, 0.5572, 0.8066], ["O", 0.8463, 0.6548, 0.6338], ["Sc", 0.1916, 0.0745, 0.7685], ["In", 0.3509, 0.5138, 0.9375], ["In", 0.5015, 0.3398, 0.6637], ["O", 0.8267, 0.3209, 0.9181], ["O", 0.3162, 0.3041, 0.6874], ["O", 0.824, 0.1541, 0.9618], ["O", 0.554, 0.1063, 0.8567], ["O", 0.8288, 0.8374, 0.9093], ["O", 0.5606, 0.465, 0.7417], ["Sc", 0.8283, 0.5055, 0.6612], ["O", 0.1735, 0.8276, 0.6374], ["O", 0.8301, 0.827, 0.685], ["Sc", 0.1718, 0.1656, 0.6597], ["O", 0.5063, 0.1682, 0.6844], ["Sc", 0.8352, 0.2268, 0.7707], ["Sc", 0.3243, 0.832, 0.9428], ["Sc", 0.5048, 0.3362, 0.933], ["O", 0.6946, 0.8393, 0.9601], ["O", 0.3317, 0.1625, 0.6373], ["O", 0.005, 0.9951, 0.9581], ["O", 0.6611, 0.3291, 0.9611]]}, "structure_after_r2scan": {"lattice_angstrom": [[9.567, 5.524, 0.0], [-9.567, 5.524, 0.0], [0.0, 0.0, 46.961]], "sites_fractional": [["Ga", 0.9981, 0.4989, 0.5973], ["Ga", 0.167, 0.8324, 0.5973], ["Ga", 0.9984, 0.9994, 0.5966], ["Ga", 0.1657, 0.3317, 0.5974], ["Ga", 0.331, 0.6642, 0.5981], ["Ga", 0.3322, 0.1639, 0.5978], ["Ga", 0.4986, 0.4971, 0.5976], ["Ga", 0.6646, 0.8307, 0.5976], ["Ga", 0.4983, 0.9984, 0.5986], ["Ga", 0.6656, 0.3314, 0.5977], ["Ga", 0.8312, 0.6639, 0.5957], ["Ga", 0.831, 0.1643, 0.5978], ["N", 0.1656, 0.6652, 0.5841], ["N", 0.3324, 0.9984, 0.584], ["N", 0.1664, 0.1652, 0.5837], ["N", 0.3322, 0.4986, 0.584], ["N", 0.4977, 0.8315, 0.5844], ["N", 0.4987, 0.331, 0.5842], ["N", 0.6642, 0.6646, 0.5835], ["N", 0.8309, 0.9981, 0.5839], ["N", 0.6653, 0.1649, 0.5841], ["N", 0.8317, 0.4965, 0.5833], ["N", 0.0004, 0.833, 0.5838], ["N", 0.998, 0.3317, 0.5842], ["Ga", 0.1668, 0.6665, 0.5424], ["Ga", 0.3336, 1.0, 0.5425], ["Ga", 0.167, 0.1667, 0.5423], ["Ga", 0.3332, 0.5, 0.5425], ["Ga", 0.4996, 0.8333, 0.5427], ["Ga", 0.4999, 0.3331, 0.5425], ["Ga", 0.666, 0.6665, 0.5422], ["Ga", 0.8327, 0.9998, 0.5423], ["Ga", 0.6664, 0.1664, 0.5426], ["Ga", 0.8331, 0.4991, 0.542], ["Ga", 0.0005, 0.8336, 0.5422], ["Ga", 0.9996, 0.333, 0.5425], ["N", 0.0, 0.5, 0.5285], ["N", 0.1667, 0.8333, 0.5285], ["N", 0.0, 0.0, 0.5285], ["N", 0.1667, 0.3333, 0.5285], ["N", 0.3333, 0.6667, 0.5285], ["N", 0.3333, 0.1667, 0.5285], ["N", 0.5, 0.5, 0.5285], ["N", 0.6667, 0.8333, 0.5285], ["N", 0.5, 0.0, 0.5285], ["N", 0.6667, 0.3333, 0.5285], ["N", 0.8333, 0.6667, 0.5285], ["N", 0.8333, 0.1667, 0.5285], ["Ga", 0.0, 0.5, 0.4869], ["Ga", 0.1667, 0.8333, 0.4869], ["Ga", 0.0, 0.0, 0.4869], ["Ga", 0.1667, 0.3333, 0.4869], ["Ga", 0.3333, 0.6667, 0.4869], ["Ga", 0.3333, 0.1667, 0.4869], ["Ga", 0.5, 0.5, 0.4869], ["Ga", 0.6667, 0.8333, 0.4869], ["Ga", 0.5, 0.0, 0.4869], ["Ga", 0.6667, 0.3333, 0.4869], ["Ga", 0.8333, 0.6667, 0.4869], ["Ga", 0.8333, 0.1667, 0.4869], ["N", 0.1667, 0.6667, 0.4732], ["N", 0.3333, 1.0, 0.4732], ["N", 0.1667, 0.1667, 0.4732], ["N", 0.3333, 0.5, 0.4732], ["N", 0.5, 0.8333, 0.4732], ["N", 0.5, 0.3333, 0.4732], ["N", 0.6667, 0.6667, 0.4732], ["N", 0.8333, 1.0, 0.4732], ["N", 0.6667, 0.1667, 0.4732], ["N", 0.8333, 0.5, 0.4732], ["N", 0.0, 0.8333, 0.4732], ["N", 1.0, 0.3333, 0.4732], ["Ga", 0.1667, 0.6667, 0.4316], ["Ga", 0.3333, 1.0, 0.4316], ["Ga", 0.1667, 0.1667, 0.4316], ["Ga", 0.3333, 0.5, 0.4316], ["Ga", 0.5, 0.8333, 0.4316], ["Ga", 0.5, 0.3333, 0.4316], ["Ga", 0.6667, 0.6667, 0.4316], ["Ga", 0.8333, 1.0, 0.4316], ["Ga", 0.6667, 0.1667, 0.4316], ["Ga", 0.8333, 0.5, 0.4316], ["Ga", 0.0, 0.8333, 0.4316], ["Ga", 1.0, 0.3333, 0.4316], ["N", 0.0, 0.5, 0.4179], ["N", 0.1667, 0.8333, 0.4179], ["N", 0.0, 0.0, 0.4179], ["N", 0.1667, 0.3333, 0.4179], ["N", 0.3333, 0.6667, 0.4179], ["N", 0.3333, 0.1667, 0.4179], ["N", 0.5, 0.5, 0.4179], ["N", 0.6667, 0.8333, 0.4179], ["N", 0.5, 0.0, 0.4179], ["N", 0.6667, 0.3333, 0.4179], ["N", 0.8333, 0.6667, 0.4179], ["N", 0.8333, 0.1667, 0.4179], ["Ga", 0.0, 0.5, 0.3762], ["Ga", 0.1667, 0.8333, 0.3762], ["Ga", 0.0, 0.0, 0.3762], ["Ga", 0.1667, 0.3333, 0.3762], ["Ga", 0.3333, 0.6667, 0.3762], ["Ga", 0.3333, 0.1667, 0.3762], ["Ga", 0.5, 0.5, 0.3762], ["Ga", 0.6667, 0.8333, 0.3762], ["Ga", 0.5, 0.0, 0.3762], ["Ga", 0.6667, 0.3333, 0.3762], ["Ga", 0.8333, 0.6667, 0.3762], ["Ga", 0.8333, 0.1667, 0.3762], ["N", 0.1667, 0.6667, 0.3626], ["N", 0.3333, 1.0, 0.3626], ["N", 0.1667, 0.1667, 0.3626], ["N", 0.3333, 0.5, 0.3626], ["N", 0.5, 0.8333, 0.3626], ["N", 0.5, 0.3333, 0.3626], ["N", 0.6667, 0.6667, 0.3626], ["N", 0.8333, 1.0, 0.3626], ["N", 0.6667, 0.1667, 0.3626], ["N", 0.8333, 0.5, 0.3626], ["N", 0.0, 0.8333, 0.3626], ["N", 1.0, 0.3333, 0.3626], ["H", 0.3333, 1.0, 0.3409], ["H", 0.1667, 0.1667, 0.3409], ["H", 0.3333, 0.5, 0.3409], ["H", 0.5, 0.8333, 0.3409], ["H", 0.6667, 0.6667, 0.3409], ["H", 0.6667, 0.1667, 0.3409], ["H", 0.8333, 0.5, 0.3409], ["H", 0.0, 0.8333, 0.3409], ["H", 1.0, 0.3333, 0.3409], ["Ga", 0.0011, 0.5014, 0.0003], ["Ga", 0.1636, 0.8341, 0.9999], ["Ga", 0.0011, 0.0005, 0.9983], ["Ga", 0.1686, 0.3361, 0.9998], ["Ga", 0.3327, 0.6671, 0.9999], ["Ga", 0.3349, 0.1701, 0.9987], ["Ga", 0.504, 0.5022, 0.0003], ["Ga", 0.6693, 0.8349, 0.9991], ["Ga", 0.4976, 0.9988, 0.0012], ["Ga", 0.666, 0.3353, 0.0007], ["Ga", 0.8348, 0.6704, 0.9994], ["Ga", 0.8327, 0.1656, 0.0018], ["N", 0.1673, 0.6686, 0.0136], ["N", 0.3315, 0.0015, 0.0134], ["N", 0.1664, 0.1679, 0.0127], ["N", 0.3357, 0.5021, 0.0132], ["N", 0.5012, 0.833, 0.0133], ["N", 0.5004, 0.335, 0.014], ["N", 0.6687, 0.6689, 0.0137], ["N", 0.8357, 0.0005, 0.0136], ["N", 0.6654, 0.167, 0.0138], ["N", 0.8338, 0.5024, 0.0134], ["N", 0.9999, 0.8357, 0.0135], ["N", 0.0008, 0.3338, 0.0138], ["Ga", 0.1668, 0.6672, 0.0552], ["Ga", 0.3327, 0.0005, 0.055], ["Ga", 0.1664, 0.1665, 0.0545], ["Ga", 0.3337, 0.5003, 0.055], ["Ga", 0.5005, 0.833, 0.055], ["Ga", 0.4997, 0.3334, 0.0553], ["Ga", 0.6673, 0.6671, 0.0551], ["Ga", 0.834, 0.9995, 0.0551], ["Ga", 0.6664, 0.1669, 0.0555], ["Ga", 0.8334, 0.5007, 0.055], ["Ga", 0.9998, 0.8338, 0.055], ["Ga", 0.0005, 0.3336, 0.0553], ["N", 0.0, 0.5, 0.0689], ["N", 0.1667, 0.8333, 0.0689], ["N", 0.0, 0.0, 0.0689], ["N", 0.1667, 0.3333, 0.0689], ["N", 0.3333, 0.6667, 0.0689], ["N", 0.3333, 0.1667, 0.0689], ["N", 0.5, 0.5, 0.0689], ["N", 0.6667, 0.8333, 0.0689], ["N", 0.5, 0.0, 0.0689], ["N", 0.6667, 0.3333, 0.0689], ["N", 0.8333, 0.6667, 0.0689], ["N", 0.8333, 0.1667, 0.0689], ["Ga", 0.0, 0.5, 0.1106], ["Ga", 0.1667, 0.8333, 0.1106], ["Ga", 0.0, 0.0, 0.1106], ["Ga", 0.1667, 0.3333, 0.1106], ["Ga", 0.3333, 0.6667, 0.1106], ["Ga", 0.3333, 0.1667, 0.1106], ["Ga", 0.5, 0.5, 0.1106], ["Ga", 0.6667, 0.8333, 0.1106], ["Ga", 0.5, 0.0, 0.1106], ["Ga", 0.6667, 0.3333, 0.1106], ["Ga", 0.8333, 0.6667, 0.1106], ["Ga", 0.8333, 0.1667, 0.1106], ["N", 0.1667, 0.6667, 0.1242], ["N", 0.3333, 1.0, 0.1242], ["N", 0.1667, 0.1667, 0.1242], ["N", 0.3333, 0.5, 0.1242], ["N", 0.5, 0.8333, 0.1242], ["N", 0.5, 0.3333, 0.1242], ["N", 0.6667, 0.6667, 0.1242], ["N", 0.8333, 1.0, 0.1242], ["N", 0.6667, 0.1667, 0.1242], ["N", 0.8333, 0.5, 0.1242], ["N", 0.0, 0.8333, 0.1242], ["N", 1.0, 0.3333, 0.1242], ["Ga", 0.1667, 0.6667, 0.1659], ["Ga", 0.3333, 1.0, 0.1659], ["Ga", 0.1667, 0.1667, 0.1659], ["Ga", 0.3333, 0.5, 0.1659], ["Ga", 0.5, 0.8333, 0.1659], ["Ga", 0.5, 0.3333, 0.1659], ["Ga", 0.6667, 0.6667, 0.1659], ["Ga", 0.8333, 1.0, 0.1659], ["Ga", 0.6667, 0.1667, 0.1659], ["Ga", 0.8333, 0.5, 0.1659], ["Ga", 0.0, 0.8333, 0.1659], ["Ga", 1.0, 0.3333, 0.1659], ["N", 0.0, 0.5, 0.1795], ["N", 0.1667, 0.8333, 0.1795], ["N", 0.0, 0.0, 0.1795], ["N", 0.1667, 0.3333, 0.1795], ["N", 0.3333, 0.6667, 0.1795], ["N", 0.3333, 0.1667, 0.1795], ["N", 0.5, 0.5, 0.1795], ["N", 0.6667, 0.8333, 0.1795], ["N", 0.5, 0.0, 0.1795], ["N", 0.6667, 0.3333, 0.1795], ["N", 0.8333, 0.6667, 0.1795], ["N", 0.8333, 0.1667, 0.1795], ["Ga", 0.0, 0.5, 0.2212], ["Ga", 0.1667, 0.8333, 0.2212], ["Ga", 0.0, 0.0, 0.2212], ["Ga", 0.1667, 0.3333, 0.2212], ["Ga", 0.3333, 0.6667, 0.2212], ["Ga", 0.3333, 0.1667, 0.2212], ["Ga", 0.5, 0.5, 0.2212], ["Ga", 0.6667, 0.8333, 0.2212], ["Ga", 0.5, 0.0, 0.2212], ["Ga", 0.6667, 0.3333, 0.2212], ["Ga", 0.8333, 0.6667, 0.2212], ["Ga", 0.8333, 0.1667, 0.2212], ["N", 0.1667, 0.6667, 0.2349], ["N", 0.3333, 1.0, 0.2349], ["N", 0.1667, 0.1667, 0.2349], ["N", 0.3333, 0.5, 0.2349], ["N", 0.5, 0.8333, 0.2349], ["N", 0.5, 0.3333, 0.2349], ["N", 0.6667, 0.6667, 0.2349], ["N", 0.8333, 1.0, 0.2349], ["N", 0.6667, 0.1667, 0.2349], ["N", 0.8333, 0.5, 0.2349], ["N", 0.0, 0.8333, 0.2349], ["N", 1.0, 0.3333, 0.2349], ["H", 0.3333, 1.0, 0.2566], ["H", 0.1667, 0.1667, 0.2566], ["H", 0.3333, 0.5, 0.2566], ["H", 0.5, 0.8333, 0.2566], ["H", 0.6667, 0.6667, 0.2566], ["H", 0.6667, 0.1667, 0.2566], ["H", 0.8333, 0.5, 0.2566], ["H", 0.0, 0.8333, 0.2566], ["H", 1.0, 0.3333, 0.2566], ["O", 0.2965, 0.5321, 0.7464], ["Sc", 0.4938, 0.6581, 0.6562], ["Sc", 0.4654, 0.1597, 0.8217], ["O", 0.0737, 0.6316, 0.7416], ["O", 0.6814, 0.5104, 0.9147], ["Sc", 0.5691, 0.565, 0.8236], ["In", 0.9339, 0.6262, 0.7722], ["O", 0.6835, 0.7127, 0.7948], ["O", 0.1876, 0.0014, 0.91], ["O", 0.8411, 0.6747, 0.9598], ["In", 0.5328, 0.85, 0.8911], ["Sc", 0.7271, 0.2226, 0.88], ["Sc", 0.0604, 0.8556, 0.7213], ["O", 0.5505, 0.3827, 0.8137], ["O", 0.9427, 0.2705, 0.7384], ["Sc", 0.3757, 0.4343, 0.7206], ["In", 0.9844, 0.8234, 0.6582], ["O", 0.4993, 0.0134, 0.6373], ["In", 0.1778, 0.1678, 0.9326], ["O", 0.1476, 0.982, 0.6849], ["Sc", 0.6742, 0.6778, 0.935], ["O", 0.833, 0.3406, 0.6825], ["O", 0.2234, 0.2672, 0.7454], ["O", 0.6727, 0.5032, 0.6873], ["O", 0.8035, 0.0435, 0.7914], ["O", 0.0015, 0.5021, 0.6372], ["O", 0.9916, 0.997, 0.6364], ["O", 0.1509, 0.3117, 0.6362], ["O", 0.9916, 0.667, 0.6854], ["O", 0.4035, 0.1634, 0.7773], ["Sc", 0.8337, 0.002, 0.9345], ["O", 0.9539, 0.0136, 0.8454], ["O", 0.6683, 0.3358, 0.6375], ["O", 0.5262, 0.1874, 0.9103], ["O", 0.9522, 0.7855, 0.8602], ["O", 0.7935, 0.4108, 0.8628], ["O", 0.5176, 0.5146, 0.9606], ["Sc", 0.0783, 0.9394, 0.8355], ["O", 0.964, 0.6561, 0.9108], ["In", 0.6404, 0.022, 0.8252], ["In", 0.5901, 0.362, 0.7707], ["O", 0.4973, 0.6292, 0.6984], ["O", 0.1435, 0.1975, 0.8009], ["O", 0.3603, 0.8683, 0.9006], ["In", 0.0024, 0.3321, 0.6603], ["O", 0.4884, 0.9907, 0.9616], ["Sc", 0.9619, 0.1598, 0.8199], ["O", 0.3031, 0.8051, 0.6907], ["O", 0.2865, 0.0596, 0.8457], ["O", 0.4211, 0.8077, 0.7486], ["Sc", 0.1692, 0.6619, 0.6617], ["Sc", 0.4152, 0.9874, 0.7642], ["O", 0.8294, 0.1952, 0.8461], ["In", 0.2006, 0.3939, 0.7828], ["Sc", 0.0415, 0.177, 0.724], ["Sc", 0.7017, 0.6654, 0.7128], ["O", 0.0267, 0.9068, 0.7935], ["O", 0.3248, 0.6699, 0.96], ["In", 0.598, 0.9263, 0.7228], ["O", 0.6785, 0.8122, 0.7418], ["In", 0.3344, 0.9883, 0.6658], ["O", 0.9979, 0.1567, 0.6827], ["O", 0.688, 0.0376, 0.91], ["Sc", 0.8445, 0.8705, 0.7727], ["Sc", 0.8147, 0.9767, 0.6622], ["O", 0.6768, 0.6355, 0.8592], ["In", 0.9366, 0.4435, 0.7193], ["Sc", 0.82, 0.5912, 0.8772], ["Sc", 0.2541, 0.6681, 0.724], ["Sc", 0.0197, 0.8371, 0.9306], ["Sc", 0.6453, 0.1545, 0.9403], ["O", 0.0002, 0.175, 0.9176], ["O", 0.0061, 0.0017, 0.742], ["O", 0.1696, 0.3522, 0.96], ["Sc", 0.9803, 0.3182, 0.94], ["O", 0.5081, 0.6782, 0.9129], ["O", 0.495, 0.4982, 0.6371], ["O", 0.6861, 0.2379, 0.8022], ["O", 0.344, 0.3517, 0.9142], ["Sc", 0.8052, 0.8451, 0.8658], ["O", 0.3271, 0.6574, 0.6379], ["In", 0.5028, 0.6678, 0.7676], ["O", 0.7911, 0.4108, 0.7547], ["O", 0.3891, 0.5427, 0.8026], ["Sc", 0.8425, 0.5057, 0.9384], ["O", 0.87, 0.7255, 0.7435], ["O", 0.9945, 0.3466, 0.7986], ["O", 0.1588, 0.83, 0.9603], ["O", 0.6327, 0.8703, 0.8531], ["O", 0.4537, 0.9742, 0.8045], ["O", 0.3454, 0.1976, 0.9603], ["O", 0.1314, 0.5059, 0.6925], ["O", 0.6148, 0.0901, 0.7478], ["Sc", 0.854, 0.3866, 0.824], ["O", 0.8243, 0.1567, 0.6377], ["Sc", 0.6566, 0.1589, 0.6628], ["O", 0.6781, 0.008, 0.685], ["Sc", 0.3607, 0.0432, 0.8853], ["O", 0.9875, 0.4837, 0.9616], ["O", 0.6595, 0.8226, 0.6371], ["O", 0.219, 0.936, 0.7476], ["O", 0.9039, 0.5747, 0.8123], ["O", 0.8408, 0.6555, 0.6342], ["Sc", 0.1844, 0.086, 0.7699], ["In", 0.3505, 0.5165, 0.9377], ["In", 0.4984, 0.3394, 0.6639], ["O", 0.8253, 0.3233, 0.9178], ["O", 0.3171, 0.3095, 0.687], ["O", 0.8229, 0.1575, 0.9619], ["O", 0.5448, 0.104, 0.8571], ["O", 0.8287, 0.8419, 0.9101], ["O", 0.5475, 0.4972, 0.7455], ["Sc", 0.822, 0.5068, 0.6617], ["O", 0.1691, 0.8277, 0.6375], ["O", 0.8306, 0.8297, 0.6868], ["Sc", 0.1687, 0.1667, 0.6605], ["O", 0.5014, 0.1664, 0.684], ["Sc", 0.7932, 0.2124, 0.7688], ["Sc", 0.322, 0.8345, 0.9425], ["Sc", 0.505, 0.3389, 0.9328], ["O", 0.6947, 0.8404, 0.9605], ["O", 0.3264, 0.1617, 0.6375], ["O", 0.0048, 0.997, 0.9583], ["O", 0.6599, 0.3308, 0.961]]}, "definitions": "The barrier for holes is the channel's valence edge less the insulator's, and that for electrons is the insulator's conduction edge less the channel's. By our own rule, the glass's valence edge passes over one filled level for every 20 anions, which in oxides usually puts it 0.2 to 0.7 eV under the highest, and with nitrogen can put it further. Its conduction edge passes over up to as many empty levels that are spread over fewer than ten atoms.", "run_times": ["r²SCAN and HSE06 on the channel's crystal (4 atoms): 11 s on 16 vCPUs (Intel Xeon).", "melt, quench and vibrations of the glass with PET-MAD, 6 runs (110 atoms): 2,743 to 2,932 s each on 4 vCPUs (AMD EPYC).", "r²SCAN relaxation of the glass in the DFT code, 6 runs (110 atoms): 139 to 456 s each on 16 vCPUs (AMD EPYC, Intel Xeon).", "levels of the glass in the DFT code, once with HSE06 and twice with dielectric-dependent PBE0, 6 runs (110 atoms): 276 to 1,005 s each on 16 vCPUs (AMD EPYC, Intel Xeon).", "melt and quench of the insulator on the channel with PET-MAD, 10 runs (292 atoms): 1,106 to 3,552 s each on 16 vCPUs (AMD EPYC).", "r²SCAN relaxation of the stack in the DFT code, 10 runs (382 atoms): 344 to 831 s each on 16 vCPUs (AMD EPYC)."]}